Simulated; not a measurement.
{"formula": "Ba3Bi", "space_group": "P2_1/m", "property": "electric field gradients and quadrupole couplings", "method": {"name": "r²SCAN+rVV10", "program": "dft", "known_error": "In our tests on 74 crystals, none a known magnet or with a U, 83 quadrupole couplings lay typically 10% from the measured ones, but small ones can be far off, and in four salts with nearly degenerate d orbitals Fe's Mössbauer splittings were mostly 1.6 to 3 times too large."}, "notes": ["The gradients are for atoms at rest. Vzz is the tensor's principal value of largest size. A coupling is the size of eQVzz/h, for the isotope's tabulated quadrupole moment Q (Stone, IAEA, INDC(NDS)-0833, 2021, and for Bi arXiv:2503.19488). A site's number counts its element's sites in the structure's order. The gradients are calculated with harder PAW data than usual, which can change the gradients at elements other than Bi by about a tenth.", "Spin–orbit coupling is left out, which can move the gradients at and beside Bi. In our tests it moved some heavy elements' by next to nothing, and Bi's in Bi₂Se₃ by over half.", "The gradients are those of the magnetic state, whose order, uneven filling of the orbitals or slight distortion can give a site a gradient or an asymmetry that the structure's symmetry forbids. Where it makes a site's atoms differ, the largest is given. An NQR line leaves out the hyperfine field of that order, which would split it."], "caution": "Some of these results are doubtful; see the notes after them.", "values": {"sites": {"Ba1": {"Vzz_1e21_V_per_m2": 12.6, "asymmetry": 0.06, "isotope": "137Ba", "quadrupole_coupling_size_MHz": 71.8, "highest_NQR_line_MHz": 35.9}, "Ba2": {"Vzz_1e21_V_per_m2": 10.8, "asymmetry": 0.02, "isotope": "137Ba", "quadrupole_coupling_size_MHz": 61.5, "highest_NQR_line_MHz": 30.7}, "Ba3": {"Vzz_1e21_V_per_m2": 5.8, "asymmetry": 0.4, "isotope": "137Ba", "quadrupole_coupling_size_MHz": 33.1, "highest_NQR_line_MHz": 17.0}, "Bi": {"Vzz_1e21_V_per_m2": -22.3, "asymmetry": 0.7, "Vzz_axis": "along b", "isotope": "209Bi", "quadrupole_coupling_size_MHz": 228, "highest_NQR_line_MHz": 36.4}}}, "structure": {"cell": {"a": 7.819, "b": 4.787, "c": 11.408, "beta": 99.28}, "sites": [["Ba", "2e", 0.0591, 0.25, 0.3322], ["Ba", "2e", 0.5841, 0.25, 0.3396], ["Ba", "2e", 0.7325, 0.25, 0.9388], ["Bi", "2e", 0.2227, 0.25, 0.8339]], "relaxed_in": "r²SCAN+rVV10", "starting_structure": "a calculated one from the Alexandria database"}, "ground_state": {"method": "r²SCAN+rVV10", "program": "dft", "energy_above_hull_meV_per_atom": 90, "magnetic_order": "ferromagnetic", "kind_of_order_is_decided_in_this_method": false}, "notes_on_the_results": {"notes": ["At Ba1, Ba2 and Ba3, a coarser mesh of k-points may change the gradient by up to a quarter, or by 0.04 × 10²¹ V/m² where it is small.", "The remaining notes are on the crystal's structure and ground state.", "DFT often gives a metal weak moments that the real one lacks, so this one's may not be real."]}, "run_times": {"this_property": ["r²SCAN+rVV10 single point with electric field gradients, with its SCF unconverged, 2 runs (8 atoms, spin-polarised, 800 eV cutoff): 14 min (480 k-points) and 27 min (972 k-points) on 16 vCPUs (Intel Xeon).", "r²SCAN+rVV10 single point with electric field gradients, 2 runs (8 atoms, spin-polarised, 800 eV cutoff): 22 min (480 k-points) and 49 min (972 k-points) on 32 vCPUs.", "r²SCAN+rVV10 single point (8 atoms, 240 k-points, spin-polarised): 4.5 min on 16 vCPUs (AMD EPYC).", "Together these used 50 vCPU-hours."]}}